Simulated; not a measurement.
{"property": "XPS core-level shifts at a defect", "host": "monoclinic HfO₂", "formula": "HfO2", "space_group": "P2_1/c", "defect": "Ti on a site of Hf next to an interstitial Li", "symbol": "Ti_Hf–Li_i(+1)", "charge": 1, "series": ["Core-level shifts of Ti in monoclinic HfO₂", "Core-level shifts of Li in monoclinic HfO₂", "Core-level shifts of the host's atoms around a guest on a site of Hf next to an interstitial Li in monoclinic HfO₂"], "method": "Every value is calculated by DFT, and not measured, in the plane-wave PAW program VASP 6.6.1. The cell has 144 sites, on a lattice from r²SCAN in our DFT code, with one mean-value k-point, a cutoff of 410 eV and the PAW files Hf_sv_GW, Li_GW, O and Ti_sv. The start is the lowest state of this charge in an earlier search of many sites, shapes and spins, in r²SCAN and HSE06. Its relaxation is in the meta-GGA r²SCAN, as a closed shell. That state's bonds, charges and core levels are used to choose at most three atoms, within 5.5 Å of the defect. On that structure, r²SCAN, the screened hybrid HSE06 and the GGA PBEsol give each one's binding energy as the difference of two total energies (ΔSCF), without and with a whole core hole. Its electron leaves the cell, the valence electrons relax, and the atoms and the other core electrons are held. The hole has no spin, and there is no spin–orbit coupling. Such an energy holds a constant of the PAW file, so only its shift is given, from a reference in the same supercell. Our own code aligns each cell with the perfect one by its far atoms' core levels, and takes out the potential of a charged defect's images, as Kumagai and Oba's point charges (Phys. Rev. B 89, 195205) in the crystal's calculated static permittivity. Bader charges are from critic2, with the smooth valence density summed in the whole density's basins, so they can differ from all-electron ones. The warm-ups start from neutral atoms' density, which in a charged cell draws a harmless warning from VASP's mixer (BRMIX).", "definitions": "A positive shift is to a higher binding energy. It's that between two peaks of one sample, with one Fermi level, in the limit of few defects. A defect that moves the Fermi level also moves all the peaks together, which isn't counted. A charged defect's own potential is counted, with no screening by free carriers or by a nearby defect of the other sign. The initial-state part is from the Kohn–Sham core level in the ground state, and the screening part is the rest, which is negative where the electrons screen the hole better than at the reference. The final state is the one that an SCF with a closed shell reached, and there are no satellites, widths or intensities. Few atoms lie beside a dilute defect, so a shift doesn't show that its peak could be seen. A small v is a vacancy.", "lab_check": "This method missed its lab check, whose mark was a mean miss of 25%. On 36 shifts of a host's atom with one or two known bonds changed, r²SCAN's mean miss was 0.63 eV, or 56% of the measured shifts' mean size (59% in HSE06 and 52% in PBEsol). Of the 34 that were measured at 0.3 eV or more, it gave 33 the right sign and 1 almost no shift, but it gave the smaller shift of Si–H in silicon the wrong sign. All are lines of O, C, Si, Ge or As, so no metal's line was checked, and none was measured at a lone defect in a bulk crystal. They are of the same bond at a surface, at an interface or in a film, where its strain, screening and charge differ. Our shift was too large in 13 of the 14 where our defect was charged (mostly O–H), and too small in 15 of the 22 where it was neutral. On 6 shifts between two forms of a guest, mostly in heavily doped or implanted samples, r²SCAN's mean miss was 2.55 eV (89%), with every sign right. Most of that miss is from two shifts in SiO₂ between forms of opposite charge, which it made about 2.5 times too large.", "known_error": "In our tests in r²SCAN, a cell about twice as large moved 35 shifts at 16 charged defects by a mean 0.02 eV (1.5% of their mean size) and at most 0.08, and 12 shifts at 6 neutral ones by a mean 0.04 eV (6%) and at most 0.15, at a deep defect in silicon. A cutoff of 600 eV with harder PAW files for the light elements moved 20 shifts by a mean 0.01 eV (0.7%). Like atoms' core levels in the perfect cells differ by up to 0.04 eV, and mostly by under 0.01, so a shift of under 0.1 eV means little. Searching 61 defects again, with three times the random moves, found a lower state at 7 of their 183 stable charges (4%).", "lines": [{"line": "Ti 2p", "atom": "Ti1", "which": "the defect's own Ti", "neighbours_in_r²SCAN": "7 O at 1.91 to 2.49 Å and 1 Li at 2.37 Å", "Bader_charge_in_r²SCAN_e": 2.29, "against": "the line of Ti_Hf(0) in the same crystal", "shift_eV": {"r²SCAN": 0.24, "HSE06": 0.3, "PBEsol": 0.22}, "agreement_between_methods": "The three methods agree on the sign. They span 0.08 eV, or 32% of their mean size.", "parts_in_r²SCAN_eV": {"initial_state": 0.24, "screening": 0.0}, "alignment_and_images_included_in_r²SCAN_eV": 0.2, "reference_sites_in_r²SCAN": [{"neighbours": "7 O at 1.89 to 2.31 Å", "Bader_charge_e": 2.32}]}, {"line": "Li 1s", "atom": "Li2", "which": "the defect's own Li", "neighbours_in_r²SCAN": "5 O at 1.84 to 2.13 Å, 1 Ti at 2.37 Å and 2 Hf at 2.65 to 2.84 Å", "Bader_charge_in_r²SCAN_e": 0.83, "against": "the line of Li_Hf(-3) in the same crystal", "shift_eV": {"r²SCAN": 0.98, "HSE06": 0.95, "PBEsol": 0.84}, "agreement_between_methods": "The three methods agree on the sign. They span 0.14 eV, or 15% of their mean size.", "parts_in_r²SCAN_eV": {"initial_state": 1.66, "screening": -0.68}, "alignment_and_images_included_in_r²SCAN_eV": 0.86, "reference_sites_in_r²SCAN": [{"neighbours": "6 O at 1.94 to 2.52 Å", "Bader_charge_e": 0.89}]}, {"line": "O 1s", "atom": "O6", "which": "the O whose bonds the defect changes most, or one of several such, which is on or near a site of its own, 2.0 Å from the nearest part of the defect", "neighbours_in_r²SCAN": "1 Ti at 1.95 Å, 1 Li at 2.10 Å and 2 Hf at 2.15 to 2.21 Å", "Bader_charge_in_r²SCAN_e": -1.28, "against": "the line of O on the same kind of site in the perfect crystal", "shift_eV": {"r²SCAN": 0.29, "HSE06": 0.33, "PBEsol": 0.27}, "shift_from_the_mean_line_of_all_its_sites_eV": {"r²SCAN": 0.05, "HSE06": 0.07, "PBEsol": 0.03}, "agreement_between_methods": "The three methods agree on the sign. They span 0.06 eV, or 20% of their mean size.", "parts_in_r²SCAN_eV": {"initial_state": 0.58, "screening": -0.29}, "alignment_and_images_included_in_r²SCAN_eV": 0.15, "reference_sites_in_r²SCAN": [{"share": 0.5, "neighbours": "4 Hf at 2.14 to 2.25 Å", "Bader_charge_e": -1.35, "shift_from_the_mean_eV": 0.24}, {"is_this_atom's": true, "share": 0.5, "neighbours": "3 Hf at 2.04 to 2.14 Å", "Bader_charge_e": -1.29, "shift_from_the_mean_eV": -0.24}]}], "structure_in_r²SCAN": {"shape": "One Ti lies on a 7-fold site of Hf, with 7 O at 1.91 to 2.49 Å and 1 Li at 2.37 Å. One Li lies between the sites, with 5 O at 1.84 to 2.13 Å, 1 Ti at 2.37 Å and 2 Hf at 2.65 to 2.84 Å. Those two atoms are 2.37 Å apart.", "largest_force_eV_per_Å": 0.04, "triplet_above_the_closed_shell_at_this_structure_and_k_point_eV": 3.56, "nearest_and_most_shifted_atoms": {"columns": "atom, x, y and z (Å from the defect's middle), Bader charge (e), and initial-state shift (eV; Hf 4f, Li 1s, O 1s and Ti 2p) from its own site in the perfect crystal, or for one of the defect's own atoms from its reference", "rows": ["Ti1 0.592 0.260 -0.992 +2.29 +0.24", "Li2 -0.592 -0.260 0.992 +0.83 +1.66", "O3 -1.573 -1.698 1.582 -1.34 +0.38", "O4 -1.015 0.798 2.515 -1.34 +0.30", "O5 -0.147 0.846 -2.652 -1.22 +0.75", "O6 -0.522 1.561 -0.050 -1.28 +0.58", "O7 1.143 -1.151 0.630 -1.37 +0.20", "O8 -1.061 -0.847 -1.004 -1.28 +0.46", "O9 2.109 1.315 -1.733 -1.31 +0.44", "O10 1.627 -1.297 -1.960 -1.32 +0.28", "O11 1.784 1.311 0.922 -1.32 -0.09", "Hf12 -2.860 -0.229 2.363 +2.63 +0.26", "Hf13 0.155 -2.856 1.879 +2.63 +0.21", "O14 0.788 -1.354 3.257 -1.36 +0.17", "Hf15 0.204 2.376 1.868 +2.65 +0.22", "Hf16 -2.317 -2.395 -0.310 +2.66 +0.34", "Hf17 -2.288 2.765 -0.313 +2.66 +0.35", "O18 -3.423 -1.352 -1.923 -1.35 +0.31"]}, "references": {"Li_Hf(-3)": "One Li lies on a 7-fold site of Hf, with 6 O at 1.94 to 2.52 Å.", "Ti_Hf(0)": "One Ti lies on a 7-fold site of Hf, with 7 O at 1.89 to 2.31 Å."}, "primitive_cell_Å": ["5.1136 0.0000 -0.0068", "0.0000 5.1816 0.0000", "-0.8647 0.0000 5.2237"], "supercell_matrix": [[-1, 2, -1], [1, 2, 1], [2, -1, -1]], "nearest_image_Å": 12.4}, "run_times": ["r²SCAN relaxation in VASP, with core levels and a triplet's single point, 3 runs (144 to 145 atoms): 683 to 1,870 s each on 16 vCPUs (AMD EPYC).", "r²SCAN relaxation of the perfect cell in VASP, with core levels and Bader charges (144 atoms): 341 s on 16 vCPUs (AMD EPYC).", "r²SCAN single point in VASP, and its Bader charges in critic2, 4 runs (144 to 145 atoms): 232 to 400 s each on 16 vCPUs (AMD EPYC, Intel Xeon).", "r²SCAN single points without a core hole and with each, in VASP, from a semilocal warm-up, 4 runs (144 to 145 atoms): 468 to 1,135 s each on 16 vCPUs (AMD EPYC).", "HSE06 single point without a core hole, in VASP, from a semilocal warm-up, 4 runs (144 to 145 atoms): 1,096 to 2,131 s each on 16 vCPUs (AMD EPYC, Intel Xeon).", "HSE06 single point with a core hole, in VASP, from a semilocal warm-up, 7 runs (144 to 145 atoms): 1,099 to 13,012 s each on 16 vCPUs (AMD EPYC, Intel Xeon).", "PBEsol single points without a core hole and with each, in VASP, from a semilocal warm-up, 4 runs (144 to 145 atoms): 310 to 1,077 s each on 16 vCPUs (AMD EPYC).", "PBEsol single point without a core hole, in VASP, from a semilocal warm-up (144 atoms): 222 s on 16 vCPUs (AMD EPYC)."]}